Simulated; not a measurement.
{"formula": "Zr5Ge2Bi2", "space_group": "Cmce", "property": "relaxed structure and formation energy", "method": {"name": "r²SCAN", "program": "our DFT code", "known_error": "On compounds other than oxides and halides in our tests, it missed measured formation enthalpies by 0.06 eV per atom and volumes by 1.6% on average. Its competing phases and elements may have used any of our builds. Put on one zero, their energies agreed within 0.13 meV per atom in nine of ten, but about one magnetic run in fifty ended in another state."}, "notes": ["A learned potential took the relaxation's first steps, and DFT finished it. No distortion of lower symmetry was looked for, except any that an order of spins or orbitals brings, so the crystal may be unstable against one.", "The values with spin–orbit coupling rest on a further run, with no atom moved. All the others leave it out. In our tests on six compounds, our DFT code and VASP differed by 0.01 eV per atom on average in the coupling's effect on the formation energy.", "The hull is built from a list of measured and predicted phases of these elements, in the same method. Most of those were relaxed by a learned potential and then loosely by DFT, which in a few left the potential's cell as it was.", "In our tests the cohesive energies of 22 transition metals missed by 0.4 eV per atom on average, and a compound carries its elements' errors in proportion.", "Without spin–orbit coupling, which lowers free atoms of Tl, Pb, Bi and Po, the cohesive energy is too high.", "The states at the Fermi level are averaged over about 0.1 eV.", "A label such as Zr1 counts that element's sites, in the structure's order.", "The formation energy is relative to ω-Zr (lower in r²SCAN than its usual form), diamond Ge and rhombohedral Bi.", "Our list of phases has no other structure of this formula, so none was compared."], "structure": {"cell": {"a": 14.588, "b": 7.419, "c": 7.366}, "sites": [["Zr", "4a", 0, 0, 0], ["Zr", "16g", 0.122, 0.1622, 0.3324], ["Ge", "8f", 0, 0.1316, 0.6302], ["Bi", "8d", 0.2086, 0, 0]], "relaxed_in": "r²SCAN", "before_relaxation": {"source": "a calculated one from the Alexandria database", "space_group": "Cmce", "cell": {"a": 14.699, "b": 7.44, "c": 7.376}, "sites": [["Zr", "4a", 0, 0, 0], ["Zr", "16g", 0.1216, 0.163, 0.3318], ["Ge", "8f", 0, 0.1315, 0.6302], ["Bi", "8d", 0.2095, 0, 0]]}}, "values": {"formation_energy_eV_per_atom": -0.717, "energy_above_hull_meV_per_atom": 0, "cohesive_energy_eV_per_atom": 5.25, "band_gap_eV": 0.0, "states_at_fermi_level_per_eV_per_atom": 0.61, "unenhanced_sommerfeld_coefficient_mJ_per_K2_per_mol_of_atoms": 1.45, "density_g_per_cm3": 8.49, "volume_Å3_per_atom": 22.14, "magnetic_order": "none", "formation_energy_with_spin_orbit_eV_per_atom": -0.702, "band_gap_with_spin_orbit_eV": 0.0, "states_at_fermi_level_with_spin_orbit_per_eV_per_atom": 0.62, "dimensions_of_bonding": 3, "is_polar": false, "nearest_neighbours_Å": {"Ge–Ge": 2.74, "Zr–Ge": 2.78, "Zr–Bi": 3.01}, "neighbours": {"Zr1": "4 Ge (2 at 2.89 and 2 at 2.90 Å), 2 Bi at 3.04 Å and 8 Zr (4 at 3.26 and 4 at 3.31 Å)", "Zr2": "3 Ge (1 at 2.78 and 2 at 2.83 Å), 3 Bi (2 at 3.01 and 1 at 3.07 Å) and 4 Zr at 3.26 to 3.56 Å", "Ge": "1 Ge at 2.74 Å and 8 Zr at 2.78 to 2.90 Å", "Bi": "7 Zr (4 at 3.01, 1 at 3.04 and 2 at 3.07 Å)"}, "shortest_distances_of_other_pairs_Å": {"Bi–Bi": 3.88}, "lowest_mixture_of_other_formulas": [{"formula": "Zr5GeBi3", "space_group": "P6_3/mcm", "share_of_atoms": 0.667, "formation_energy_eV_per_atom": -0.607, "structure_is_by_analogy": true}, {"formula": "Zr5Ge4", "space_group": "P4_12_12", "share_of_atoms": 0.333, "formation_energy_eV_per_atom": -0.921, "structure_is_from": "the Materials Project"}], "energy_above_that_mixture_meV_per_atom": -5}, "notes_on_the_results": {"notes": ["The relaxed crystal is itself among the listed phases, one from Alexandria.", "No lower state came from starting with parallel or opposed spins."]}, "run_times": {"relaxation_and_ground_state": ["The learned potential PET-MAD, first guess at the structure, which DFT may not use (18 atoms): 17 s on 4 vCPUs (AMD EPYC).", "Our DFT code, r²SCAN single point (18 atoms, 3×3×3 k-mesh, spin-polarised): 3 s on one H100 GPU.", "Our DFT code, r²SCAN single point, 10 runs (18 atoms): from 23 s (90 k-points, light settings) to 91 s (90 k-points, spin-polarised, light settings) on 4 vCPUs, summing to 7.2 min.", "Our DFT code, r²SCAN relaxation (18 atoms, 90 k-points, 7 steps): 69 s on 4 vCPUs (Intel Xeon 6975P-C).", "Our DFT code, r²SCAN single point with band energies (18 atoms, 128 k-points, bands at 127 k-points): 3 s on one H100 GPU.", "Our DFT code, r²SCAN single point with density of states (18 atoms, 48 k-points, 384-point k-mesh for the density of states): 27 s on 4 vCPUs (Intel Xeon 6975P-C).", "Our DFT code, r²SCAN+SOC single point with density of states (18 atoms, 48 k-points, 384-point k-mesh for the density of states): 4 s on one H100 GPU.", "Together these used 36 vCPU-minutes and 11 s of an H100."]}}